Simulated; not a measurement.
{"series": "Ti(C2H5)Br3* → TiBr3* + C2H5*, on the clean faces of conductors", "what_changes": "the face", "about": "These values are gathered from the members' own records, and the series may have further members that aren't given here. A pair of members is compared in the methods that have both. The methods disagree on it if two put it in opposite orders, each by more than any stated margin, and it's otherwise too close to tell if one is within that margin. Signs are counted likewise. A percentage is null where the mean size is within the margin. Agreement between methods doesn't show that they're right.", "quantities": [{"quantity": "the reaction's energy, in eV", "methods_and_checks": ["Plane-wave PAW DFT. rev-vdW-DF2 made the structures and vibrations, from starts that learned potentials proposed, and r²SCAN+rVV10, optB88-vdW and RPBE are single points on those structures. optB88-vdW is close kin to rev-vdW-DF2, so their agreement shows little, and RPBE has no dispersion, so it binds large fragments too weakly. A star marks what is adsorbed. Each fragment is alone in its cell on a clean face, where a film that grows is crowded and rough. Energies are electronic, with no zero-point energy unless they say so. Against 9 binding energies of H, O and small molecules on Ru, Rh and Ir, derived from measurements, the mean absolute error was 0.33 eV (29% of the mean size) in rev-vdW-DF2, 0.49 (43%) in r²SCAN+rVV10, 0.33 (29%) in optB88-vdW and 0.29 (25%) in RPBE. In rev-vdW-DF2, all of them were too strong. RPBE's error is mostly that of NH₃ and two alkanes, which it binds too weakly or not at all. In rev-vdW-DF2, 7 differences between them of over 0.2 eV (0.61 on average) were 25% off, and 100% had the right sign. So rev-vdW-DF2 missed our pass mark (0.2 eV and 25%, with differences under 50% off and 85% right in sign). Trends between faces are barely tested. No measured case had a halogen, a precursor or a large ligand, or was on Mo or a compound. In all 26 whole reactions that were checked against tabulated enthalpies (of metal halides, carbonyls and RuO₄), all four methods put the way from the gaseous precursor to the film too far uphill, by a mean 1.6 to 1.9 eV a molecule (47% to 57% of the mean size). Their spread doesn't show this error, and how it's shared among the steps is unknown."], "members": [{"member": "Al₃Ti(110)", "note": "TiBr3* has a moment in r²SCAN+rVV10 that differs from rev-vdW-DF2's by over 2 μB, so that energy may include the slab's own magnetism. TiBr3* had the program's warning on its electronic state: unconfirmed state.", "rev-vdW-DF2": 0.24, "r²SCAN+rVV10": 0.18, "optB88-vdW": 0.2, "RPBE": -0.09}, {"member": "γ-TiAl(110)", "note": "TiBr3* has a moment, but r²SCAN+rVV10 would make the whole slab a magnet. So that method ran without spin, and its energy includes rev-vdW-DF2's change with spin, of -0.00 eV. TiBr3* has a moment in RPBE that differs from rev-vdW-DF2's by over 2 μB, so that energy may include the slab's own magnetism.", "rev-vdW-DF2": 0.29, "r²SCAN+rVV10": 0.39, "optB88-vdW": 0.26, "RPBE": -0.05}], "agreement": {"margin": 0.05, "all methods but RPBE": {"on_each_member's_sign": {"agree": 2, "disagree": 0}, "on_each_pair's_order": {"agree": 0, "disagree": 0, "too_close_to_tell": 1}}, "all methods": {"on_each_member's_sign": {"agree": 0, "disagree": 1, "too_close_to_tell": 1}, "on_each_pair's_order": {"agree": 0, "disagree": 0, "too_close_to_tell": 1}}, "r²SCAN+rVV10 against rev-vdW-DF2": {"on_each_member's_sign": {"agree": 2, "disagree": 0}, "on_each_pair's_order": {"agree": 0, "disagree": 0, "too_close_to_tell": 1}, "mean_difference": 0.02, "mean_absolute_difference_as_percent_of_the_mean_size": 30.2, "mean_absolute_difference_in_changes_between_members_as_percent_of_their_mean_size": null}, "optB88-vdW against rev-vdW-DF2": {"on_each_member's_sign": {"agree": 2, "disagree": 0}, "on_each_pair's_order": {"agree": 0, "disagree": 0, "too_close_to_tell": 1}, "mean_difference": -0.035, "mean_absolute_difference_as_percent_of_the_mean_size": 13.2, "mean_absolute_difference_in_changes_between_members_as_percent_of_their_mean_size": null}, "RPBE against rev-vdW-DF2": {"on_each_member's_sign": {"agree": 0, "disagree": 1, "too_close_to_tell": 1}, "on_each_pair's_order": {"agree": 0, "disagree": 0, "too_close_to_tell": 1}, "mean_difference": -0.335, "mean_absolute_difference_as_percent_of_the_mean_size": 126.4, "mean_absolute_difference_in_changes_between_members_as_percent_of_their_mean_size": null}}}, {"quantity": "the barrier, as the rise from the reactants to the highest of them, the top and the products, in eV", "methods_and_checks": ["Plane-wave PAW DFT. rev-vdW-DF2 made the structures and vibrations, from starts that learned potentials proposed, and r²SCAN+rVV10, optB88-vdW and RPBE are single points on those structures. optB88-vdW is close kin to rev-vdW-DF2, so their agreement shows little, and RPBE has no dispersion, so it binds large fragments too weakly. A star marks what is adsorbed. Each fragment is alone in its cell on a clean face, where a film that grows is crowded and rough. Energies are electronic, with no zero-point energy unless they say so. Against 15 barriers of small molecules on Ru, Rh, Ir and NiAl, derived from measurements (three are those of functionals that match molecular beams, one of them RPBE), the mean absolute error was 0.41 eV (46% of the mean size) in rev-vdW-DF2, 0.50 (55%) in r²SCAN+rVV10, 0.35 (39%) in optB88-vdW and 0.16 (18%) in RPBE. On average rev-vdW-DF2 put the 7 from the gas 0.56 eV (77%) too low, the 5 splittings on the surface 0.29 eV (31%) too low and the 3 recombinations 0.28 eV (22%) too high. In rev-vdW-DF2, 29 differences between them of over 0.2 eV (0.87 on average) were 58% off, and 86% had the right sign. So rev-vdW-DF2 missed our pass mark (0.2 eV and 25%, with differences under 50% off and 85% right in sign). RPBE met it. Trends between faces are barely tested. No measured case had a halogen, a precursor or a large ligand, or was on Mo or a silicide. In all 26 whole reactions that were checked against tabulated enthalpies (of metal halides, carbonyls and RuO₄), all four methods put the way from the gaseous precursor to the film too far uphill, by a mean 1.6 to 1.9 eV a molecule (47% to 57% of the mean size). Their spread doesn't show this error, and how it's shared among the steps is unknown."], "members": [{"member": "Al₃Ti(110)", "note": "TiBr3* has a moment in r²SCAN+rVV10 that differs from rev-vdW-DF2's by over 2 μB, so that energy may include the slab's own magnetism. TiBr3* had the program's warning on its electronic state: unconfirmed state.", "rev-vdW-DF2": 0.55, "r²SCAN+rVV10": 0.45, "optB88-vdW": 0.55, "RPBE": 0.44}, {"member": "γ-TiAl(110)", "note": "TiBr3* has a moment, but r²SCAN+rVV10 would make the whole slab a magnet. So that method ran without spin, and its energy includes rev-vdW-DF2's change with spin, of -0.00 eV. TiBr3* has a moment in RPBE that differs from rev-vdW-DF2's by over 2 μB, so that energy may include the slab's own magnetism.", "r²SCAN+rVV10": 0.74, "optB88-vdW": 0.69, "RPBE": 0.63}]}]}